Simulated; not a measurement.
{"formula": "ZnSnSb2", "space_group": "I-42d", "property": "point defect", "of": {"defect": "Sb on Zn's site"}, "method": {"name": "HSE06 supercell at one k-point, with the atoms held where r²SCAN+rVV10 left them after a search in PBEsol, and corrected for its size", "program": "VASP 6.6.1, with our DFT code for the band gap and the permittivities, our DFT code for the step to the valence-band top, and pydefect 0.10.1 for the correction", "known_error": "This sort of defect wasn't checked systematically, but donors' levels deeper than 0.1 eV were 0.3 eV from measured ones on average, and anion vacancies' 0.5 eV. Any check of this hybrid's levels against measurement, here or in the notes, used r²SCAN's step from the supercell's highest filled level to the valence-band top. None was repeated with the hybrid's own step, which is used here. That step is calculated in our DFT code, and is taken to be the same in VASP."}, "notes": ["Charges from +3 to +1 were calculated, in a supercell of 48 atoms whose images lie 11.8 Å apart. There, at one mean-value k-point, away from Γ, VASP relaxed seven defect structures with PBEsol, and then, with r²SCAN+rVV10, the best at each charge that the defect held. A relaxation stops, often at its first step in the second functional, once it is predicted to gain under 4 meV more in the first or 8 meV in the second, and that gain is counted. One that runs out of steps may have up to 50 meV left. The size correction (after Kumagai and Oba) uses a static permittivity of 15.2 to 15.4 by axis, from our DFT code's perturbation theory with r²SCAN. That functional gives this crystal a direct gap of only 0.26 eV, so the permittivity is a rough one, from a coarse k-mesh that avoids the points of high symmetry.", "The remaining notes are on the crystal's structure and ground state.", "With spin–orbit coupling a gap in r²SCAN+rVV10 is usually too narrow, so it needn't be nearer the real one than the gap without."], "caution": "Some of these results are doubtful; see the notes after them.", "values": {"host_band_gap_eV": 0.57, "stable_charges": [2, 1, 0], "further_charges_may_be_stable": true, "transition_levels": [{"charges": "+2/+1", "above_valence_band_eV": null, "below_conduction_band_eV": null}, {"charges": "+1/0", "above_valence_band_eV": null, "below_conduction_band_eV": null}]}, "structure": {"cell": {"a": 6.277, "c": 12.607}, "sites": [["Zn", "4a", 0, 0, 0], ["Sn", "4b", 0, 0, 0.5], ["Sb", "8d", 0.2234, 0.25, 0.125]], "relaxed_in": "r²SCAN+rVV10", "starting_structure": "a calculated one from the Materials Project"}, "ground_state": {"method": "r²SCAN+rVV10", "program": "our DFT code", "energy_above_hull_meV_per_atom": 0, "magnetic_order": "none"}, "notes_on_the_results": {"notes": ["VASP then ran HSE06 on three of the defect's structures and on the perfect cell, with the atoms held. Those are the states that were stable in r²SCAN or might become so, and the hybrid hasn't tested any other charge. The valence-band top is the perfect cell's highest level, moved by HSE06's own step from its k-point to the true top, and the gap of 0.6 eV is HSE06's by our DFT code. Spin–orbit coupling is left out, and may narrow that gap by up to a few tenths of an eV. The step from the perfect cell's highest filled level to the valence-band top is 0.55 eV, by two HSE06 runs in our DFT code on r²SCAN+rVV10's structures: the perfect supercell at its one k-point, and the crystal's own cell on a k-mesh. Having only one k-point shifts that level, usually downwards through the exact exchange, and counting the step from it cancels that error.", "A carrier that is widely spread in r²SCAN isn't shown to be localised in the hybrid. In so small a cell its exchange with itself and the size correction then make its level too deep, so that isn't settled.", "As the Fermi level rises through the gap, the defect's charge goes from +2 to +1, then 0. (+2/+1) isn't settled, and came out 0.12 eV above the valence-band top and 0.45 eV below the conduction-band bottom. (+1/0) is shallow: no supercell had that charge, and a hydrogen-like model with a calculated band mass of 0.053 free-electron masses binds it by under 0.01 eV. No negative state was found to be stable in the gap.", "Counting from the valence-band top, the study from r²SCAN+rVV10's energies, in the same gap, has (+2/+1) at 0.42 eV; (+1/0) shallow, under 0.01 eV from the conduction-band bottom by a hydrogen-like model. Not all of that study's levels are settled.", "At a charge of +2, with one unpaired electron and 69% of the atoms' spin on five Sb, it has 4 Sb at 2.90 Å, where Zn had 4 Sb at 2.63 Å. At a charge of +1, it has 4 Sb at 2.93 Å, where Zn had 4 Sb at 2.63 Å.", "No run was made at a charge of 0, so a deeper state there isn't ruled out. No run was made at a negative charge, since the search stops where PBEsol shows no level of the defect's own for more electrons, so such a state isn't ruled out. That near the valence-band top, and at so high a charge, (+2/+1) may not lie in the gap at all, given the error of the correction for the cell's size.", "With so narrow a gap in r²SCAN the bands are far from parabolic, so the band mass is rough, and so is a shallow level's depth. Only the nearest neighbours are listed, so longer bonds may be left out.", "The remaining notes are on the crystal's structure and ground state.", "In r²SCAN+rVV10, a gap as narrow as this crystal's is often half the real one, or less."]}, "run_times": {"this_property": ["Our DFT code, r²SCAN single point, 2 runs (8 atoms): 7 s (36 k-points) and 10 s (147 k-points) on 4 vCPUs (AMD EPYC).", "Our DFT code, r²SCAN single point with band energies, 5 runs (8 atoms): from 10 s (75 k-points, bands at 4 k-points) to 23 s (5×5×5 k-mesh, bands at 61 k-points) on 4 vCPUs (AMD EPYC), summing to 68 s.", "Our DFT code, HSE06 single point with band energies, 2 runs (8 atoms, 75 k-points, bands at 3 k-points): 73 s to 1.9 min each on 16 vCPUs (AMD EPYC).", "Our DFT code, r²SCAN DFPT permittivity and Born charges with their ground state (8 atoms, 32 k-points): 4.1 min on 4 vCPUs (AMD EPYC).", "Our DFT code, r²SCAN DFPT Γ-point phonons with their ground state (8 atoms, 32 k-points): 21 min on 4 vCPUs (AMD EPYC).", "pydefect, finite-size charge corrections, 13 runs: 1 to 2 s each on 4 vCPUs, summing to 25 s.", "Our DFT code, HSE06 single point of the perfect supercell for the step to the valence-band top (48 atoms, 1 k-point): 29 s on 16 vCPUs (Intel Xeon).", "Our DFT code, HSE06 single point with band edges for the step to the valence-band top (8 atoms, 100 k-points): 35 s on 16 vCPUs (Intel Xeon).", "Its runs, timed or not, include those on the perfect crystal, and the semilocal search for the defect's structures."]}}